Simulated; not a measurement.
{"formula": "MgZrIrAl", "space_group": "F-43m", "property": "refractive index and optical absorption", "method": {"name": "r²SCAN by independent particles, moved to HSE06's gap, without excitons, local fields, phonons or spin–orbit coupling", "program": "dft", "known_error": "In our tests on 54 crystals with direct gaps over 1.2 eV, it missed the refractive index measured below the gap by 3% on average, while Abbe numbers were about a quarter too high, and absorption near the edge was often only half the measured."}, "notes": ["If p, d or f levels of Ir form a band edge, spin–orbit coupling mixes them, which can brighten a weak or forbidden transition, though not one that parity forbids.", "The onsets share the error of HSE06's gap. In our tests on nine compounds of Pd, Pt or Ir without moments, none an oxide, fluoride or chloride, HSE06 missed the measured gap by 0.3 eV on average, either way.", "The remaining notes are on the crystal's structure and ground state.", "In an intermetallic compound, boride, carbide or silicide of a transition metal, the gap in r²SCAN can be too wide as well as too narrow."], "caution": "Some of these results are doubtful; see the notes after them.", "values": {"refractive_index_at_long_wavelengths": 4.07, "electronic_permittivity": 16.6, "refractive_index_at_589_nm": 5.57, "abbe_number": null, "onset_of_direct_absorption_at_1_per_μm_eV": 2.07, "onset_above_band_gap_eV": 0.64, "onset_of_direct_absorption_at_10_per_μm_eV": 2.21, "direct_absorption_at_589_nm_per_μm": 1.2, "efficiency_of_an_ideal_solar_cell_0.5_μm_thick_by_direct_absorption_percent": 13.8}, "structure": {"cell": {"a": 6.422}, "sites": [["Mg", "4a", 0, 0, 0], ["Zr", "4c", 0.25, 0.25, 0.25], ["Ir", "4b", 0.5, 0.5, 0.5], ["Al", "4d", 0.75, 0.75, 0.75]], "relaxed_in": "r²SCAN", "starting_structure": "a calculated one from the Open Quantum Materials Database"}, "ground_state": {"method": "r²SCAN", "program": "dft", "energy_above_hull_meV_per_atom": 53, "magnetic_order": "none"}, "notes_on_the_results": {"notes": ["Every transition is moved up by 0.28 eV, which makes the least direct gap 1.98 eV, as in HSE06. The band gap in HSE06 is 1.43 eV, and without phonons nothing is absorbed between the two.", "The transition across r²SCAN's least direct gap, at L, is weak: its Kane energy 2|p|²/m is 0.55 eV, as a mean over polarisations. That is summed over the 2 transitions within about 0.03 eV of the lowest. The first transition at that point whose mean Kane energy is 1 eV or more lies 0.85 eV higher.", "Up to 9 eV, the mean ε₂, smoothed by 0.1 eV, has peaks of 16 at 2.4 eV, 42 at 3.0 eV and 22 at 5.0 eV.", "Light of 589 nm lies above the direct gap, so the index there is the real part of a complex one, which we haven't tested and which can change fast with the wavelength. The index rises by 0.3190 from 656 to 486 nm, for an Abbe number of 14.4, which doesn't count, since the crystal absorbs at or near those wavelengths.", "Sunlight (AM1.5G) offers 31.5 mA/cm² above the band gap of 1.43 eV, of which a film 500 nm thick on a mirror, with no reflection at its front, absorbs 13.5 by direct transitions. With only the radiative loss of a perfect absorber with that gap, a film's efficiency would be 13.8%. With so indirect a gap a real film also absorbs with a phonon's help, as silicon does, and could be far more efficient.", "Spin–orbit coupling, which is left out, narrows the least direct gap by 0.05 eV, and may move the onsets by as much."]}, "run_times": {"this_property": ["HSE06 single point with band energies (4 atoms, 6×6×6 k-mesh, bands at 2 k-points): 15 s on 16 vCPUs (AMD EPYC).", "r²SCAN single point with independent-particle optics, 2 runs (4 atoms, 6×6×6 k-mesh): 6 s (1 k-point for the optics, 17 empty bands) and 11 s (25 empty bands, k·p interpolation between the k-points) on 4 vCPUs (AMD EPYC).", "Together these used 5.1 vCPU-minutes."]}}